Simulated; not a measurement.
{"material": "Cu(111) on Ta₃N₅(011) (pseudobrookite structure)", "family": "metal films on covalent crystals", "design": {"metal": "Cu(111)", "substrate": "Ta3N5(011)"}, "interface": "Cu(111) on Ta₃N₅(011) (pseudobrookite structure)", "metal_structure": "fcc", "model": "A clean film on a clean face, at 0 K. It is strained to a common cell with at least six of its atoms to a layer, and never to a smaller one or a multiple of that, even where the two lattices match, so it usually meets the face at many different sites. The work of adhesion is the work to part them, or twice the metal's surface energy if that is less. The contact angle follows from it by the Young–Dupré equation.", "method": "r²SCAN+rVV10 with PAW at 450 eV, in the DFT code. The learned potential PET-MAD searched for the face's reconstruction and the film's placing, and DFT relaxed the lowest that it found, with the ceramic's lower half held and the film's outer layers rigid. There is no dipole correction. Each material's crystal and surface energy, and an insulator's band edges, were calculated once beforehand, and aren't among this design's timed runs.", "check_against_measurements": {"summary": "This method failed its check. The work of adhesion was compared with published wetting, mostly read at second hand. Nearly all is of liquid drops, whose works were divided by 0.78, the median ratio of the liquids' measured tensions to the calculated surface energies. On 27 pairs, changes were 0.65 J/m² off, where 0.45 was allowed and predicting none gives 0.61, and the values were 0.7 J/m² too high on average, perhaps because the measured faces were oxidised. Changes of metal on one crystal were 0.44 off, against 0.70, and changes of crystal 0.92, against 0.36. The angle was not scored, and the height and the barrier are unchecked. Only six of the listed crystals were compared, and no film of Sb, Bi or a compound.", "properties": {}}, "warnings": ["A barrier below about 1 eV may be no barrier at all, since r²SCAN's Fermi level stops near its own conduction edge, which lies up to 0.8 eV below HSE06's."], "caution": "Some of these results are doubtful; see the notes after them.", "work_of_adhesion_J_per_m2": 1.39, "work_to_part_J_per_m2": 1.39, "work_to_part_before_sides_relax_J_per_m2": 2.07, "work_to_part_by_PET_MAD_J_per_m2": 1.02, "given_back_as_sides_relax_J_per_m2": {"film": 0.3, "ceramic": 0.38}, "contact_angle_degrees": 105, "metal_surface_energy_J_per_m2": 1.85, "ceramic_surface_energy_mean_of_both_faces_J_per_m2": 1.81, "first_layer_above_highest_ceramic_atom_angstrom": 1.27, "first_layer_to_nearest_ceramic_atom": {"Cu–N": {"least_angstrom": 1.92, "mean_angstrom": 2.48, "film_atoms": 21, "film_atoms_near_the_least": 10, "near_means_within_angstrom": 0.35}, "Cu–Ta": {"least_angstrom": 2.55, "mean_angstrom": 3.09, "film_atoms": 21, "film_atoms_near_the_least": 6, "near_means_within_angstrom": 0.35}}, "in_the_top_angstrom_of_a_cell_of_the_bare_face": "2 N and 1 Ta", "area_angstrom2": 112.2, "film_principal_strains": [0.0243, -0.0498], "angle_as_laid_between_film_shortest_in_plane_bond_and_face_shortest_repeat_degrees": 0.0, "k_mesh": [4, 2, 1], "electron_barrier_with_HSE06_edges_eV": 0.11, "ceramic_HSE06_gap_on_its_mesh_eV": 2.29, "barrier_range_over_the_middle_atoms_eV": 0.81, "barrier_definition": "The bulk's HSE06 conduction edge, lined up on the electrostatic potential at the slab's middle atoms, less the slab's r²SCAN+rVV10 Fermi level. The range is the span of those atoms' line-ups. That span is between single sites of a thin, relaxed slab, and isn't the mean's error. In 173 test designs the innermost atoms alone moved the mean by at most about 0.25 eV.", "bulk_HSE06_and_r2SCAN_edges_seconds_on_16_CPUs": 50, "crystals": ["Ta₃N₅ is indexed in Cmcm, with a = 3.869 Å, b = 10.242 Å, c = 10.269 Å, as DFT relaxed it. It started from the Crystallography Open Database's entry 1005006, which PET-MAD relaxed first."], "structure_relaxed_by_PET_MAD": {"cell_angstrom": [[-7.737, 0.0, 0.0], [-3.869, -14.504, 0.0], [0.0, 0.0, 29.843]], "elements": ["N", "N", "Ta", "Ta", "N", "N", "N", "N", "Ta", "Ta", "N", "N", "Ta", "Ta", "N", "N", "N", "N", "Ta", "Ta", "N", "N", "Ta", "Ta", "N", "N", "N", "N", "Ta", "Ta", "N", "N", "N", "N", "Ta", "Ta", "N", "N", "N", "N", "Ta", "Ta", "N", "N", "Ta", "Ta", "N", "N", "N", "N", "Ta", "Ta", "N", "N", "Ta", "Ta", "N", "N", "N", "N", "Ta", "Ta", "N", "N", "N", "N", "Ta", "Ta", "N", "N", "N", "N", "Ta", "Ta", "N", "N", "Ta", "Ta", "N", "N", "N", "N", "Ta", "Ta", "N", "N", "Ta", "Ta", "N", "N", "N", "N", "Ta", "Ta", "N", "N", "Cu", "Cu", "Cu", "Cu", "Cu", "Cu", "Cu", "Cu", "Cu", "Cu", "Cu", "Cu", "Cu", "Cu", "Cu", "Cu", "Cu", "Cu", "Cu", "Cu", "Cu", "Cu", "Cu", "Cu", "Cu", "Cu", "Cu", "Cu", "Cu", "Cu", "Cu", "Cu", "Cu", "Cu", "Cu", "Cu", "Cu", "Cu", "Cu", "Cu", "Cu", "Cu", "Cu", "Cu", "Cu", "Cu", "Cu", "Cu", "Cu", "Cu", "Cu", "Cu", "Cu", "Cu", "Cu", "Cu", "Cu", "Cu", "Cu", "Cu", "Cu", "Cu", "Cu", "Cu", "Cu", "Cu", "Cu", "Cu", "Cu", "Cu", "Cu", "Cu", "Cu", "Cu", "Cu", "Cu", "Cu", "Cu", "Cu", "Cu", "Cu", "Cu", "Cu", "Cu"], "positions_angstrom": [[-3.87, -14.018, 5.5], [-7.739, -14.018, 5.5], [-5.804, -14.199, 6.056], [-9.673, -14.199, 6.056], [-7.738, -7.69, 6.424], [-3.87, -7.69, 6.424], [-5.804, -5.202, 6.699], [-1.935, -5.202, 6.699], [-7.738, -5.912, 7.091], [-3.869, -5.912, 7.091], [-5.804, -1.407, 6.981], [-1.935, -1.407, 6.981], [-5.804, -3.302, 7.47], [-1.935, -3.302, 7.47], [-7.738, -10.848, 7.608], [-3.87, -10.848, 7.608], [-7.738, -3.711, 7.864], [-3.869, -3.711, 7.864], [-5.804, -11.228, 8.118], [-9.673, -11.228, 8.118], [-5.804, -13.342, 7.839], [-9.673, -13.342, 7.839], [-7.738, -8.68, 8.02], [-3.87, -8.68, 8.02], [-5.804, -9.166, 8.497], [-9.672, -9.166, 8.497], [-7.738, -6.722, 8.84], [-3.869, -6.722, 8.84], [-5.804, -0.456, 8.973], [-1.935, -0.456, 8.973], [-5.804, -2.672, 9.39], [-1.935, -2.672, 9.39], [-7.738, -0.794, 9.492], [-3.869, -0.794, 9.492], [-7.738, -3.066, 9.862], [-3.869, -3.066, 9.862], [-5.804, -11.399, 10.029], [-9.673, -11.399, 10.029], [-7.738, -8.938, 10.435], [-3.869, -8.938, 10.435], [-5.803, -9.448, 10.703], [-9.672, -9.448, 10.703], [-7.737, -4.803, 10.712], [-3.869, -4.803, 10.712], [-7.737, -6.84, 10.85], [-3.869, -6.84, 10.85], [-5.803, -14.38, 11.139], [-9.672, -14.38, 11.139], [-5.803, -7.319, 11.331], [-9.672, -7.319, 11.331], [-7.738, -0.336, 11.65], [-3.87, -0.332, 11.645], [-7.734, -2.355, 11.806], [-3.863, -2.354, 11.808], [-5.808, -12.306, 11.808], [-9.667, -12.305, 11.808], [-7.737, -12.78, 12.136], [-3.868, -12.785, 12.158], [-5.812, -10.37, 12.461], [-9.648, -10.37, 12.46], [-7.739, -4.094, 12.632], [-3.868, -4.093, 12.636], [-7.738, -6.331, 12.929], [-3.87, -6.324, 12.955], [-5.805, -4.407, 13.144], [-1.935, -4.408, 13.146], [-5.807, -6.639, 13.397], [-1.929, -6.638, 13.396], [-7.742, -0.461, 13.748], [-3.872, -0.446, 13.745], [-5.813, -12.566, 14.084], [-9.661, -12.566, 14.083], [-7.734, -13.024, 14.56], [-3.866, -12.994, 14.522], [-5.766, -8.396, 14.384], [-9.709, -8.395, 14.379], [-5.782, -10.499, 14.388], [-9.688, -10.497, 14.388], [-7.74, -3.377, 14.691], [-3.869, -3.418, 14.707], [-7.736, -10.857, 14.991], [-3.867, -10.857, 14.882], [-5.818, -3.88, 15.16], [-1.923, -3.88, 15.165], [-5.94, -5.871, 15.362], [-1.793, -5.872, 15.362], [-7.738, -1.33, 15.463], [-3.869, -1.362, 15.446], [-5.796, -1.933, 15.903], [-1.942, -1.935, 15.913], [-7.725, -13.972, 16.254], [-3.86, -13.963, 16.222], [-5.821, -7.604, 16.153], [-9.653, -7.604, 16.15], [-7.738, -8.057, 16.769], [-3.867, -7.572, 16.693], [-5.226, -10.814, 18.049], [-6.544, -12.778, 17.948], [-7.774, -14.876, 18.093], [-2.532, -2.487, 17.846], [-3.905, -4.474, 18.088], [-5.13, -6.583, 18.426], [-6.55, -8.88, 18.332], [-7.792, -10.669, 17.002], [-9.009, -12.768, 18.003], [-10.371, -14.892, 18.147], [-5.271, -2.48, 17.843], [-6.482, -4.604, 18.081], [-7.769, -6.676, 18.235], [-8.995, -8.883, 18.34], [-2.59, -10.81, 18.046], [-3.908, -12.846, 17.871], [-5.181, -14.898, 18.158], [-7.774, -2.563, 18.18], [-1.327, -4.613, 18.08], [-2.69, -6.595, 18.404], [-3.908, -8.802, 18.191], [-3.906, -10.29, 20.166], [-5.188, -12.367, 20.049], [-6.494, -14.399, 20.196], [-1.352, -1.953, 20.176], [-2.605, -4.016, 20.151], [-3.899, -6.056, 20.378], [-5.193, -8.206, 20.279], [-6.487, -10.311, 20.232], [-7.767, -12.347, 20.148], [-9.051, -14.398, 20.191], [-3.904, -1.978, 19.988], [-5.201, -4.018, 20.153], [-6.508, -6.087, 20.276], [-7.772, -8.193, 20.339], [-9.059, -10.315, 20.234], [-10.365, -12.364, 20.071], [-3.904, -14.408, 20.232], [-6.453, -1.954, 20.169], [-7.773, -4.021, 20.202], [-1.306, -6.09, 20.264], [-2.615, -8.206, 20.28], [-2.614, -9.671, 22.287], [-3.904, -11.742, 22.287], [-5.194, -13.814, 22.287], [-0.035, -1.383, 22.287], [-1.325, -3.455, 22.287], [-2.614, -5.527, 22.287], [-3.904, -7.599, 22.287], [-5.194, -9.671, 22.287], [-6.483, -11.742, 22.287], [-7.773, -13.814, 22.287], [-2.614, -1.383, 22.287], [-3.904, -3.455, 22.287], [-5.194, -5.527, 22.287], [-6.483, -7.599, 22.287], [-7.773, -9.671, 22.287], [-9.062, -11.742, 22.287], [-10.352, -13.814, 22.287], [-5.194, -1.383, 22.287], [-6.483, -3.455, 22.287], [-7.773, -5.527, 22.287], [-9.062, -7.599, 22.287], [-5.194, -11.052, 24.343], [-6.483, -13.124, 24.343], [-7.773, -15.196, 24.343], [-2.614, -2.764, 24.343], [-3.904, -4.836, 24.343], [-5.194, -6.908, 24.343], [-6.483, -8.98, 24.343], [-7.773, -11.052, 24.343], [-9.062, -13.124, 24.343], [-10.352, -15.196, 24.343], [-5.194, -2.764, 24.343], [-6.483, -4.836, 24.343], [-7.773, -6.908, 24.343], [-9.062, -8.98, 24.343], [-2.614, -11.052, 24.343], [-3.904, -13.124, 24.343], [-5.194, -15.196, 24.343], [-7.773, -2.764, 24.343], [-1.325, -4.836, 24.343], [-2.614, -6.908, 24.343], [-3.904, -8.98, 24.343]]}, "structure_relaxed_by_DFT": {"cell_angstrom": [[-7.737, 0.0, 0.0], [-3.869, -14.504, 0.0], [0.0, 0.0, 29.843]], "elements": ["N", "N", "Ta", "Ta", "N", "N", "N", "N", "Ta", "Ta", "N", "N", "Ta", "Ta", "N", "N", "N", "N", "Ta", "Ta", "N", "N", "Ta", "Ta", "N", "N", "N", "N", "Ta", "Ta", "N", "N", "N", "N", "Ta", "Ta", "N", "N", "N", "N", "Ta", "Ta", "N", "N", "Ta", "Ta", "N", "N", "N", "N", "Ta", "Ta", "N", "N", "Ta", "Ta", "N", "N", "N", "N", "Ta", "Ta", "N", "N", "N", "N", "Ta", "Ta", "N", "N", "N", "N", "Ta", "Ta", "N", "N", "Ta", "Ta", "N", "N", "N", "N", "Ta", "Ta", "N", "N", "Ta", "Ta", "N", "N", "N", "N", "Ta", "Ta", "N", "N", "Cu", "Cu", "Cu", "Cu", "Cu", "Cu", "Cu", "Cu", "Cu", "Cu", "Cu", "Cu", "Cu", "Cu", "Cu", "Cu", "Cu", "Cu", "Cu", "Cu", "Cu", "Cu", "Cu", "Cu", "Cu", "Cu", "Cu", "Cu", "Cu", "Cu", "Cu", "Cu", "Cu", "Cu", "Cu", "Cu", "Cu", "Cu", "Cu", "Cu", "Cu", "Cu", "Cu", "Cu", "Cu", "Cu", "Cu", "Cu", "Cu", "Cu", "Cu", "Cu", "Cu", "Cu", "Cu", "Cu", "Cu", "Cu", "Cu", "Cu", "Cu", "Cu", "Cu", "Cu", "Cu", "Cu", "Cu", "Cu", "Cu", "Cu", "Cu", "Cu", "Cu", "Cu", "Cu", "Cu", "Cu", "Cu", "Cu", "Cu", "Cu", "Cu", "Cu", "Cu"], "positions_angstrom": [[-3.87, -14.018, 5.5], [-7.739, -14.018, 5.5], [-5.804, -14.199, 6.056], [-9.673, -14.199, 6.056], [-7.738, -7.69, 6.424], [-3.87, -7.69, 6.424], [-5.804, -5.202, 6.699], [-1.935, -5.202, 6.699], [-7.738, -5.912, 7.091], [-3.869, -5.912, 7.091], [-5.804, -1.407, 6.981], [-1.935, -1.407, 6.981], [-5.804, -3.302, 7.47], [-1.935, -3.302, 7.47], [-7.738, -10.848, 7.608], [-3.87, -10.848, 7.608], [-7.738, -3.711, 7.864], [-3.869, -3.711, 7.864], [-5.804, -11.228, 8.118], [-9.673, -11.228, 8.118], [-5.804, -13.342, 7.839], [-9.673, -13.342, 7.839], [-7.738, -8.68, 8.02], [-3.87, -8.68, 8.02], [-5.804, -9.166, 8.497], [-9.672, -9.166, 8.497], [-7.738, -6.722, 8.84], [-3.869, -6.722, 8.84], [-5.804, -0.456, 8.973], [-1.935, -0.456, 8.973], [-5.804, -2.672, 9.39], [-1.935, -2.672, 9.39], [-7.738, -0.794, 9.492], [-3.869, -0.794, 9.492], [-7.738, -3.066, 9.862], [-3.869, -3.066, 9.862], [-5.804, -11.399, 10.029], [-9.673, -11.399, 10.029], [-7.738, -8.938, 10.435], [-3.869, -8.938, 10.435], [-5.803, -9.448, 10.703], [-9.672, -9.448, 10.703], [-7.737, -4.803, 10.712], [-3.869, -4.803, 10.712], [-7.737, -6.84, 10.85], [-3.869, -6.84, 10.85], [-5.803, -14.38, 11.139], [-9.672, -14.38, 11.139], [-5.803, -7.319, 11.331], [-9.672, -7.319, 11.331], [-7.738, -0.356, 11.661], [-3.869, -0.356, 11.654], [-7.739, -2.366, 11.787], [-3.868, -2.368, 11.791], [-5.81, -12.302, 11.805], [-9.666, -12.3, 11.806], [-7.738, -12.782, 12.118], [-3.869, -12.783, 12.146], [-5.82, -10.355, 12.439], [-9.654, -10.355, 12.439], [-7.742, -4.111, 12.649], [-3.87, -4.114, 12.657], [-7.739, -6.338, 12.92], [-3.871, -6.33, 12.94], [-5.806, -4.452, 13.158], [-1.936, -4.454, 13.16], [-5.809, -6.643, 13.395], [-1.932, -6.643, 13.395], [-7.741, -0.468, 13.707], [-3.872, -0.451, 13.704], [-5.816, -12.568, 14.02], [-9.662, -12.567, 14.021], [-7.738, -13.049, 14.504], [-3.87, -12.998, 14.464], [-5.753, -8.411, 14.368], [-9.74, -8.412, 14.366], [-5.792, -10.475, 14.376], [-9.687, -10.472, 14.379], [-7.742, -3.39, 14.665], [-3.87, -3.441, 14.704], [-7.74, -10.863, 14.97], [-3.872, -10.886, 14.86], [-5.828, -3.867, 15.204], [-1.916, -3.866, 15.212], [-5.953, -5.886, 15.344], [-1.792, -5.887, 15.344], [-7.741, -1.303, 15.436], [-3.872, -1.348, 15.417], [-5.801, -1.9, 15.841], [-1.943, -1.901, 15.853], [-7.73, -13.971, 16.2], [-3.866, -13.957, 16.175], [-5.827, -7.599, 16.145], [-9.673, -7.598, 16.144], [-7.751, -8.022, 16.746], [-3.881, -7.494, 16.721], [-5.235, -10.826, 18.01], [-6.542, -12.788, 17.968], [-7.775, -14.878, 18.026], [-2.548, -2.478, 17.824], [-3.907, -4.48, 17.98], [-5.131, -6.585, 18.38], [-6.544, -8.889, 18.272], [-7.778, -10.727, 16.981], [-9.015, -12.78, 18.005], [-10.382, -14.901, 18.126], [-5.259, -2.47, 17.815], [-6.467, -4.601, 17.952], [-7.769, -6.673, 18.196], [-8.996, -8.895, 18.275], [-2.58, -10.821, 18.0], [-3.909, -12.855, 17.821], [-5.171, -14.907, 18.133], [-7.773, -2.568, 18.132], [-1.342, -4.608, 17.954], [-2.688, -6.592, 18.366], [-3.91, -8.82, 18.104], [-3.905, -10.287, 20.11], [-5.178, -12.37, 20.037], [-6.493, -14.398, 20.134], [-1.349, -1.967, 20.129], [-2.608, -4.024, 20.078], [-3.902, -6.058, 20.319], [-5.191, -8.21, 20.213], [-6.5, -10.317, 20.175], [-7.768, -12.352, 20.11], [-9.056, -14.396, 20.13], [-3.906, -1.969, 19.976], [-5.201, -4.025, 20.078], [-6.506, -6.091, 20.214], [-7.774, -8.201, 20.268], [-9.047, -10.321, 20.174], [-10.378, -12.368, 20.048], [-3.906, -14.416, 20.187], [-6.459, -1.967, 20.126], [-7.774, -4.042, 20.129], [-1.306, -6.093, 20.206], [-2.616, -8.212, 20.21], [-2.612, -9.685, 22.225], [-3.902, -11.757, 22.225], [-5.192, -13.829, 22.225], [-0.033, -1.397, 22.225], [-1.323, -3.469, 22.225], [-2.612, -5.541, 22.225], [-3.902, -7.613, 22.225], [-5.192, -9.685, 22.225], [-6.481, -11.757, 22.225], [-7.771, -13.829, 22.225], [-2.612, -1.397, 22.225], [-3.902, -3.469, 22.225], [-5.192, -5.541, 22.225], [-6.481, -7.613, 22.225], [-7.771, -9.685, 22.225], [-9.06, -11.757, 22.225], [-10.35, -13.829, 22.225], [-5.192, -1.397, 22.225], [-6.481, -3.469, 22.225], [-7.771, -5.541, 22.225], [-9.06, -7.613, 22.225], [-5.192, -11.066, 24.281], [-6.481, -13.138, 24.281], [-7.771, -15.21, 24.281], [-2.612, -2.778, 24.281], [-3.902, -4.85, 24.281], [-5.192, -6.922, 24.281], [-6.481, -8.994, 24.281], [-7.771, -11.066, 24.281], [-9.06, -13.138, 24.281], [-10.35, -15.21, 24.281], [-5.192, -2.778, 24.281], [-6.481, -4.85, 24.281], [-7.771, -6.922, 24.281], [-9.06, -8.994, 24.281], [-2.612, -11.066, 24.281], [-3.902, -13.138, 24.281], [-5.192, -15.21, 24.281], [-7.771, -2.778, 24.281], [-1.323, -4.85, 24.281], [-2.612, -6.922, 24.281], [-3.902, -8.994, 24.281]]}, "notes_on_the_results": {"warnings": ["The first layer has been pulled out of shape. For 1 of its 21 Cu, the nearest atom of the film's other layers is 3.46 Å away, against 2.48 Å as it was laid. Parting the film just behind that layer wasn't calculated."]}, "run_times": ["search of a film's placings with PET-MAD (180 atoms): 270 s on 16 vCPUs (AMD EPYC).", "r²SCAN+rVV10 relaxation of a slab, 5 runs (84 to 180 atoms): 70 to 1,676 s each on 16 vCPUs (AMD EPYC, Intel Xeon).", "r²SCAN+rVV10 levels of a slab (180 atoms): 232 s on 16 vCPUs (AMD EPYC)."]}